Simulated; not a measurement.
{"formula": "Tl3YSb2S6", "space_group": "C2/m", "property": "orbital make-up of the electronic states", "method": {"name": "r²SCAN+rVV10, with Löwdin's projections of the states", "program": "our DFT code", "known_error": "In our tests on 61 crystals, our DFT code and VASP agreed within 0.05 eV on a centre and 1 point on a share nine times in ten, but another choice of orbitals often changes a share by 10 to 60% of itself, and typically moves a centre by 0.1 eV, or by 0.3 for an early metal's d and 0.7 for a metal's p."}, "notes": ["Our DFT code projects the states on free atoms' orbitals, made orthogonal by Löwdin's method, and our own script averages over energy, so counts and shares are approximate.", "A shell's centre is the mean energy of the middle 80% of its filled states, over all its element's atoms, and its marks are the means around their 10% and 90% points. Its count includes its share of the bonds, so a formally empty shell has one too.", "Energies are from the valence-band top, and states are counted down to −17 eV. A shell may have gaps between its marks, so its centre is a mean and needn't be a level. Weight in a distant band can pull a mark far out, and the centre too.", "The shares of the highest filled and the lowest empty state are means over any states that are degenerate with them. Those within 0.3 eV can differ, since a flatter band nearby can outweigh that state.", "The rest of the states lies in shells that aren't named, such as most elements' outer s, or in no orbital, as between the atoms. Most metals' empty p shells aren't projected on, so their neighbours' counts and shares take in part of that weight.", "The d shell of Y is wide enough to take in part of the neighbours' states, so its weight in the filled states can be too high.", "These states are calculated without spin–orbit coupling, which would split Sb 5p and Tl 6p.", "The remaining notes are on the crystal's structure and ground state.", "Without spin–orbit coupling, a narrow gap in r²SCAN+rVV10 of a compound of Sb, Te, Hg or Tl can be too wide as well as too narrow.", "With spin–orbit coupling a gap in r²SCAN+rVV10 is usually too narrow, so it needn't be nearer the real one than the gap without."], "values": {"filled_shells": {"Tl 6s": {"electrons_per_atom": 1.9, "centre_eV": -4.49, "lower_mark_eV": -6.1, "upper_mark_eV": -1.0}, "Tl 6p": {"electrons_per_atom": 1.0, "centre_eV": null, "lower_mark_eV": null, "upper_mark_eV": -1.2}, "Y 4d": {"electrons_per_atom": 1.8, "centre_eV": null, "lower_mark_eV": null, "upper_mark_eV": -0.5}, "Sb 5s": {"electrons_per_atom": 1.9, "centre_eV": -7.81, "lower_mark_eV": -12.8, "upper_mark_eV": -0.4}, "Sb 5p": {"electrons_per_atom": 2.2, "centre_eV": null, "lower_mark_eV": null, "upper_mark_eV": -2.5}, "S 3p": {"electrons_per_atom": 4.7, "centre_eV": -2.59, "lower_mark_eV": -5.3, "upper_mark_eV": -0.8}}, "shares_within_0.3_eV_of_the_valence_band_top_percent": {"S 3p": 61, "Sb 5s": 17, "Tl 6s": 8, "Y 4d": 7, "Tl 6p": 4, "Sb 5p": 1, "the rest": 3}, "shares_within_0.3_eV_of_the_conduction_band_bottom_percent": {"Tl 6p": 55, "Sb 5p": 19, "S 3p": 8, "Tl 6s": 1, "the rest": 17}, "shares_of_the_highest_filled_state_percent": {"S 3p": 67, "Sb 5s": 20, "Tl 6s": 5, "Y 4d": 4, "Tl 6p": 1, "the rest": 2}, "shares_of_the_lowest_empty_state_percent": {"Tl 6p": 57, "Sb 5p": 21, "S 3p": 4, "the rest": 18}}, "structure": {"cell": {"a": 6.939, "b": 12.02, "c": 7.719, "beta": 107.4}, "sites": [["Tl", "2a", 0, 0, 0], ["Tl", "4g", 0, 0.3343, 0], ["Y", "2d", 0, 0.5, 0.5], ["Sb", "4h", 0, 0.1665, 0.5], ["S", "4i", 0.2346, 0, 0.7018], ["S", "8j", 0.2337, 0.3339, 0.7035]], "relaxed_in": "r²SCAN+rVV10", "starting_structure": "a calculated one from the Alexandria database"}, "ground_state": {"method": "r²SCAN+rVV10", "program": "our DFT code", "energy_above_hull_meV_per_atom": 26, "magnetic_order": "none"}, "notes_on_the_results": {"notes": ["Part of Tl 6p lies far down, among the s bands, which pull its lower mark down to −12.9 eV, and can pull its centre too, which comes out at −4.94 eV, so neither is given as a value.", "Part of Y 4d lies far down, among the s bands, which pull its lower mark down to −12.5 eV, and can pull its centre too, which comes out at −3.82 eV, so neither is given as a value.", "Part of Sb 5p lies far down, among the s bands, which pull its lower mark down to −12.2 eV, and can pull its centre too, which comes out at −4.73 eV, so neither is given as a value."]}, "run_times": {"this_property": ["Our DFT code, r²SCAN+rVV10 single point with density of states (12 atoms, 100 k-points, 800-point k-mesh for the density of states): 22 s on 16 vCPUs (AMD EPYC)."]}}